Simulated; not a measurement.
{"material": "amorphous SiO₂/largely crystalline HfO₂ with an oxide layer of 50% Ho and 50% Lu", "family": "dipole layers between amorphous silica and largely crystalline hafnia", "design": {"dopant": "Lu", "codopant": "Ho", "share": 50}, "added_cations_1e14_per_cm2": {"Ho": 3.63, "Lu": 3.63}, "method": "Learned potentials made this structure. NEP89 quenched the two films, and PET-MAD relaxed them, and then, with every mass set to 25 u, melted the middle of the stack at 5000 K, held it at 3200 K for 4.5 ps, cooled it to 1400 K in 9 ps and then to 100 K, and relaxed it. r²SCAN in our DFT code at 500 eV (PAW, Γ point, dipole correction) then relaxed it for up to 12 steps, towards 0.12 eV/Å. Atoms tagged 0 stayed where the potentials put them, and those tagged 2 moved as one body. The undoped stacks' and crystalline oxides' values were calculated beforehand in our DFT code, with the same PAW files. A threshold shift is the vacuum step of a blank, which is the same stack with a layer of HfO₂, less this stack's. The learned potential is poor for open 4f shells, so it melted Y in place of Ho, and only the DFT relaxation tells the two apart. There Ho is trivalent, with its 4f electrons held in the core, so their levels are left out of the gap.", "check_against_measurements": "This method missed its check: for six elements, differences between mean shifts were 0.32 V off, where 0.25 was allowed and predicting no change gives 0.44. That supports a large change's direction, and not its size. The other quantities are unchecked. No measured shift was compared for Ho. No measured shift was compared for Lu.", "limits": "There is no silicon channel, gate metal or fixed charge, and the layer was put at the interface by hand. The potentials have no explicit long-range electrostatics. PET-MAD's energies favour large dipoles more than r²SCAN's do, so it probably exaggerates differences between layers. The slab's free faces can set its gap. The melt's height is fixed by an assumed volume for each oxide, which the added thickness mostly repeats.", "note": "This is one small glass. Its step scatters from glass to glass by 0.6 to 1.2 V, depending on the layer, so only the mean of many is a prediction. A state's shares are as our DFT code divides it among the atoms, and another division would give other shares.", "caution": "Some of these results are doubtful; see the notes after them.", "zero_of_the_shifts": "The blank only adds HfO₂ to HfO₂, which should shift nothing, yet its vacuum step lies 0.26 ± 0.05 V from that of the stack with no layer, for an unknown cause. So the zero of these shifts is unsure by about that much, and those from the blank were mostly more negative than the measured ones. This layer's mean shift is negative from the blank and positive from the stack with no layer, so the calculation doesn't show which way it moves a threshold.", "threshold_shift_of_all_cells_V": {"mean": -0.219, "standard_error": 0.072, "cells": 128, "mean_from_the_stack_with_no_layer": 0.046}, "r2SCAN": {"vacuum_step_hafnia_less_silica_eV": -2.705, "slab_gap_eV": 2.311, "highest_filled_state_shares": {"Si": 0.07, "O": 0.93, "Hf": 0.0, "Ho": 0.0, "Lu": 0.0}, "lowest_empty_state_shares": {"Si": 0.0, "O": 0.4, "Hf": 0.6, "Ho": 0.0, "Lu": 0.0}, "threshold_shift_V": 0.788, "largest_force_left_eV_per_angstrom": 0.222, "dopants": {"Ho": {"effective_coordination_number": 4.95, "oxygen_bond_angstrom": 2.241, "share_of_its_oxygens_on_Si": 0.55, "share_of_its_oxygens_on_Hf": 0.45}, "Lu": {"effective_coordination_number": 4.73, "oxygen_bond_angstrom": 2.159, "share_of_its_oxygens_on_Si": 0.65, "share_of_its_oxygens_on_Hf": 0.35}}, "Si_O_Si_bridges": 40, "oxygens_on_one_Si": 16, "O_O_bonds": 0}, "structure_from_the_learned_potentials": {"cell_angstrom": [10.5, 10.5, 29.0], "elements": "Si Si O O Si O Si O O O O O Si O O O Si O O O O Si O O Si O O O O O Si O O O O O O Si O O Si O O O Si O O O O O O Si O Si O O O Si O Si Si O Si Si Si Si Si O Si O Si O O O O Hf O Hf O O Hf O O Hf Hf Hf O Hf Hf O Hf O O O O O O O O Hf Hf O O O Hf Hf O Hf O O O O O Hf O O Hf Hf O O O Hf O O O O O Hf O O O Hf Hf O O O O Hf Hf Hf O O O O O Ho Lu O Ho Lu O O O Lu Ho O Lu O O O O O Ho O", "tags": "11101100101010010100111100111001100011101110011100100000011110100000011022212222111112112111122221212221221222112112221111211121112221221121212111111111111111111111", "positions_angstrom": [[6.374, 9.912, 15.171], [0.543, 4.943, 12.544], [9.213, 7.501, 10.05], [8.092, 8.083, 7.685], [0.069, 1.729, 8.436], [6.614, 0.055, 11.091], [3.524, 4.917, 7.71], [3.116, 3.634, 6.766], [1.71, 9.921, 9.89], [4.098, 6.416, 5.218], [3.254, 3.389, 11.689], [0.769, 2.7, 5.789], [0.623, 9.71, 11.041], [2.774, 8.664, 6.188], [2.64, 6.227, 7.351], [7.897, 1.65, 9.457], [5.498, 5.743, 5.851], [10.216, 2.075, 10.045], [1.29, 6.825, 5.263], [4.812, 10.078, 5.782], [3.819, 8.144, 9.943], [2.921, 4.682, 10.791], [8.972, 8.342, 12.652], [3.956, 0.115, 10.872], [6.309, 0.128, 5.977], [5.06, 5.32, 7.357], [5.797, 7.556, 11.689], [3.805, 5.884, 11.322], [3.253, 4.484, 9.233], [6.863, 2.955, 7.42], [2.055, 2.389, 6.746], [5.38, 1.873, 9.529], [0.711, 8.124, 11.434], [10.346, 6.828, 7.604], [1.585, 2.335, 8.304], [8.13, 5.674, 8.698], [0.772, 7.627, 16.412], [3.93, 2.735, 12.99], [5.164, 1.848, 12.326], [6.619, 6.899, 5.795], [8.966, 1.081, 10.558], [10.192, 0.375, 7.821], [8.097, 2.996, 14.108], [3.594, 10.123, 8.218], [2.75, 7.057, 5.958], [8.043, 3.73, 11.466], [10.333, 3.501, 12.798], [9.607, 10.097, 10.53], [6.418, 1.572, 5.217], [9.166, 7.465, 5.363], [8.824, 1.383, 12.169], [3.431, 10.082, 6.611], [10.021, 4.987, 5.852], [7.791, 7.989, 6.077], [2.642, 0.963, 6.247], [6.151, 4.342, 5.243], [6.517, 0.387, 7.562], [4.23, 7.44, 11.403], [5.354, 9.788, 13.906], [3.283, 9.636, 9.699], [5.352, 1.014, 10.929], [9.66, 3.036, 7.773], [8.767, 2.976, 12.681], [9.029, 7.041, 8.524], [10.364, 6.546, 5.993], [6.956, 3.012, 5.787], [6.589, 1.735, 8.447], [8.534, 3.008, 5.39], [9.867, 3.431, 6.198], [9.792, 5.896, 12.024], [9.757, 7.446, 11.563], [7.341, 9.453, 5.524], [5.91, 7.442, 23.776], [8.302, 9.191, 21.769], [3.102, 0.441, 23.724], [5.531, 4.193, 18.326], [5.581, 2.192, 21.965], [9.719, 0.438, 22.255], [5.91, 0.442, 23.777], [3.053, 9.193, 21.767], [0.15, 7.423, 18.331], [3.549, 7.335, 16.101], [9.54, 3.953, 20.124], [3.068, 2.31, 19.613], [0.417, 3.931, 18.226], [7.054, 9.191, 23.354], [9.309, 9.196, 18.047], [8.295, 2.215, 19.675], [4.468, 7.442, 22.25], [1.764, 9.461, 14.631], [2.85, 8.987, 19.752], [1.506, 5.794, 18.046], [3.375, 0.301, 16.444], [5.581, 5.691, 21.964], [3.052, 2.193, 21.767], [0.66, 0.438, 23.78], [3.052, 5.695, 21.768], [4.45, 2.396, 18.159], [8.35, 3.943, 23.729], [8.217, 5.564, 19.617], [1.806, 5.689, 23.355], [5.91, 3.943, 23.778], [0.331, 9.19, 21.967], [4.115, 7.391, 20.126], [7.055, 5.691, 23.355], [1.805, 2.189, 23.355], [1.357, 5.478, 13.797], [7.055, 2.191, 23.355], [0.66, 3.94, 23.783], [3.101, 3.941, 23.723], [7.08, 0.71, 19.179], [6.363, 8.705, 18.915], [8.302, 2.193, 21.77], [5.279, 7.459, 17.661], [3.911, 8.905, 18.079], [3.102, 7.442, 23.726], [9.718, 7.439, 22.255], [4.469, 3.943, 22.251], [3.835, 0.391, 20.001], [6.417, 3.926, 16.679], [7.031, 3.788, 19.635], [2.848, 5.72, 19.632], [0.33, 5.69, 21.968], [4.546, 3.602, 14.183], [1.529, 1.772, 18.365], [9.127, 7.45, 20.008], [0.33, 2.19, 21.97], [2.452, 8.971, 16.408], [4.226, 4.03, 20.147], [1.516, 7.416, 19.896], [0.662, 7.439, 23.78], [1.807, 9.188, 23.354], [9.718, 3.939, 22.256], [1.329, 3.807, 16.438], [8.351, 7.442, 23.729], [8.351, 0.44, 23.727], [9.546, 0.469, 20.073], [8.045, 9.352, 19.603], [4.47, 0.443, 22.252], [10.461, 0.468, 17.984], [5.58, 9.192, 21.964], [1.755, 3.932, 19.73], [8.302, 5.694, 21.77], [6.641, 6.097, 18.494], [9.546, 5.612, 18.114], [5.222, 0.26, 17.876], [6.312, 2.8, 15.023], [7.855, 9.763, 14.528], [9.17, 4.24, 9.805], [1.963, 5.864, 15.776], [2.871, 1.72, 13.707], [0.939, 10.499, 12.41], [6.214, 0.847, 15.951], [3.157, 10.06, 13.166], [10.103, 9.871, 14.092], [0.215, 0.596, 16.036], [6.914, 9.05, 12.474], [3.345, 8.174, 12.499], [6.028, 8.784, 16.317], [1.308, 4.873, 11.055], [9.464, 2.323, 18.039], [4.146, 5.655, 18.029], [2.069, 1.843, 15.74], [1.398, 9.436, 18.304]]}, "structure_after_r2SCAN": {"cell_angstrom": [10.5, 10.5, 29.0], "elements": "Si Si O O Si O Si O O O O O Si O O O Si O O O O Si O O Si O O O O O Si O O O O O O Si O O Si O O O Si O O O O O O Si O Si O O O Si O Si Si O Si Si Si Si Si O Si O Si O O O O Hf O Hf O O Hf O O Hf Hf Hf O Hf Hf O Hf O O O O O O O O Hf Hf O O O Hf Hf O Hf O O O O O Hf O O Hf Hf O O O Hf O O O O O Hf O O O Hf Hf O O O O Hf Hf Hf O O O O O Ho Lu O Ho Lu O O O Lu Ho O Lu O O O O O Ho O", "tags": "11101100101010010100111100111001100011101110011100100000011110100000011022212222111112112111122221212221221222112112221111211121112221221121212111111111111111111111", "positions_angstrom": [[6.072, 10.053, 15.106], [0.496, 4.97, 12.634], [9.256, 7.419, 10.084], [8.092, 8.083, 7.685], [0.077, 1.753, 8.462], [6.457, 0.008, 10.97], [3.524, 4.917, 7.71], [3.116, 3.634, 6.766], [1.627, 9.638, 9.755], [4.098, 6.416, 5.218], [3.258, 3.414, 11.556], [0.769, 2.7, 5.789], [0.566, 9.676, 10.945], [2.774, 8.664, 6.188], [2.64, 6.227, 7.351], [7.849, 1.719, 9.528], [5.498, 5.743, 5.851], [10.178, 2.13, 10.063], [1.29, 6.825, 5.263], [4.812, 10.078, 5.782], [3.89, 8.133, 9.912], [2.806, 4.741, 10.785], [8.751, 8.423, 12.612], [3.792, 0.171, 10.784], [6.309, 0.128, 5.977], [5.06, 5.32, 7.357], [5.686, 7.484, 11.793], [3.628, 5.951, 11.382], [3.176, 4.561, 9.232], [6.863, 2.955, 7.42], [2.055, 2.389, 6.746], [5.343, 1.92, 9.471], [0.568, 8.197, 11.635], [10.346, 6.828, 7.604], [1.585, 2.335, 8.304], [8.13, 5.674, 8.698], [0.243, 7.997, 16.267], [3.943, 2.839, 12.879], [5.099, 1.845, 12.233], [6.619, 6.899, 5.795], [9.003, 1.075, 10.559], [10.122, 0.402, 7.918], [8.109, 2.862, 14.206], [3.594, 10.123, 8.218], [2.75, 7.057, 5.958], [8.104, 3.777, 11.604], [10.355, 3.483, 13.013], [9.523, 10.063, 10.471], [6.418, 1.572, 5.217], [9.166, 7.465, 5.363], [8.844, 1.356, 12.197], [3.431, 10.082, 6.611], [10.021, 4.987, 5.852], [7.791, 7.989, 6.077], [2.642, 0.963, 6.247], [6.151, 4.342, 5.243], [6.517, 0.387, 7.562], [4.131, 7.473, 11.423], [5.103, 9.944, 13.807], [3.231, 9.568, 9.657], [5.224, 1.008, 10.844], [9.66, 3.036, 7.773], [8.793, 2.969, 12.781], [9.029, 7.041, 8.524], [10.364, 6.546, 5.993], [6.956, 3.012, 5.787], [6.589, 1.735, 8.447], [8.534, 3.008, 5.39], [9.867, 3.431, 6.198], [9.751, 5.995, 12.35], [9.64, 7.447, 11.654], [7.341, 9.453, 5.524], [5.11, 7.848, 23.589], [7.503, 9.597, 21.582], [2.303, 0.847, 23.536], [4.833, 4.54, 18.186], [4.781, 2.598, 21.778], [8.92, 0.844, 22.067], [5.11, 0.848, 23.589], [2.253, 9.599, 21.579], [-0.564, 7.808, 18.112], [3.008, 7.848, 15.992], [8.799, 4.337, 19.927], [2.307, 2.7, 19.448], [-0.282, 4.256, 18.052], [6.254, 9.597, 23.166], [8.618, 9.587, 17.863], [7.545, 2.612, 19.452], [3.668, 7.848, 22.062], [1.354, 9.822, 14.416], [2.148, 9.407, 19.547], [0.749, 6.131, 17.898], [2.667, 0.814, 16.335], [4.781, 6.097, 21.777], [2.252, 2.599, 21.58], [-0.139, 0.844, 23.592], [2.252, 6.101, 21.58], [3.719, 2.783, 18.036], [7.551, 4.348, 23.541], [7.491, 5.958, 19.419], [1.006, 6.095, 23.167], [5.11, 4.349, 23.591], [-0.469, 9.596, 21.779], [3.377, 7.773, 19.916], [6.255, 6.097, 23.167], [1.006, 2.595, 23.167], [1.38, 5.422, 13.885], [6.255, 2.596, 23.167], [-0.14, 4.346, 23.595], [2.301, 4.347, 23.535], [6.328, 1.11, 19.009], [5.654, 9.09, 18.796], [7.502, 2.599, 21.583], [4.606, 7.858, 17.498], [3.275, 9.39, 17.908], [2.302, 7.848, 23.538], [8.918, 7.845, 22.067], [3.669, 4.348, 22.063], [3.104, 0.799, 19.861], [5.983, 3.962, 16.781], [6.274, 4.2, 19.574], [2.117, 6.102, 19.432], [-0.47, 6.095, 21.78], [4.664, 3.763, 13.954], [0.703, 2.14, 18.385], [8.397, 7.843, 19.837], [-0.47, 2.596, 21.782], [1.804, 9.438, 16.273], [3.485, 4.459, 19.967], [0.802, 7.822, 19.661], [-0.138, 7.845, 23.592], [1.007, 9.594, 23.166], [8.918, 4.345, 22.068], [0.83, 4.05, 16.401], [7.551, 7.848, 23.542], [7.552, 0.846, 23.54], [8.776, 0.89, 19.898], [7.334, 9.76, 19.416], [3.67, 0.849, 22.064], [9.758, 0.86, 17.724], [4.78, 9.598, 21.776], [1.018, 4.342, 19.593], [7.502, 6.1, 21.582], [5.881, 6.431, 18.318], [8.813, 6.01, 17.923], [4.512, 0.737, 17.696], [6.226, 2.934, 15.043], [7.575, 9.928, 14.495], [8.595, 3.932, 9.573], [1.616, 6.176, 15.842], [2.825, 1.933, 13.647], [0.897, 10.7, 12.131], [5.812, 0.977, 15.896], [2.952, 10.245, 13.044], [9.76, 10.155, 13.778], [-0.29, 0.876, 15.805], [6.693, 9.086, 12.467], [3.228, 8.342, 12.405], [5.645, 8.889, 16.174], [1.216, 4.897, 11.152], [8.72, 2.691, 17.795], [3.369, 5.957, 17.726], [1.441, 2.232, 15.308], [0.704, 9.874, 18.144]]}, "notes_on_the_results": {"known_limit": "Where our DFT code holds a lanthanide's 4f shell in the core, it uses pslibrary's PAW files with an added f projector. That projector was set by agreement with VASP, so a repeat in VASP isn't wholly independent. "}, "run_times": ["melt and quench of 2 cells with the learned potential PET-MAD, 64 runs (164 atoms): 3,390 to 8,119 s each on 4 vCPUs (AMD EPYC).", "r²SCAN relaxation in our DFT code, 128 runs (164 atoms): 139 to 1,400 s each on 16 vCPUs (AMD EPYC, Intel Xeon).", "HSE06 single point in our DFT code, 4 runs (164 atoms): 642 to 1,086 s each on 16 vCPUs (AMD EPYC, Intel Xeon)."]}